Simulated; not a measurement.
{"formula": "Ti2IrPt5", "space_group": "Pbam", "property": "Bader charges", "method": {"name": "r²SCAN, with Bader's analysis of the density", "program": "our DFT code", "known_error": "In our tests on over 100 crystals, our DFT code's and VASP's mean charges of an element differed by 0.01 e in the median, and by about 0.3 e at most, in perchlorates, where our DFT code's match a calculation with all the electrons."}, "notes": ["A Bader charge is not an oxidation state: in a salt it's usually smaller, and in an alloy it also counts how the atoms share the space.", "Our own script averages the atoms' charges, and gives any maximum of the density on a bond between two like atoms of a non-metal or metalloid to those atoms.", "Electrons between the atoms, as in an electride, count as an atom's unless the density has a maximum there.", "The values leave out spin–orbit coupling."], "structure": {"cell": {"a": 5.536, "b": 11.078, "c": 3.889}, "sites": [["Ti", "4g", 0.2411, 0.1217, 0], ["Ir", "2b", 0, 0, 0.5], ["Pt", "2d", 0, 0.5, 0.5], ["Pt", "4g", 0.2485, 0.8763, 0], ["Pt", "4h", 0.0019, 0.7507, 0.5]], "relaxed_in": "r²SCAN", "starting_structure": "a calculated one from the Alexandria database"}, "values": {"mean_charges_e": {"Ti": 1.69, "Ir": -0.48, "Pt": -0.58}, "mean_basin_volumes_Å3": {"Ti": 8.7, "Ir": 16.7, "Pt": 17.0}}, "ground_state": {"method": "r²SCAN", "program": "our DFT code", "energy_above_hull_meV_per_atom": 1, "magnetic_order": "none"}, "run_times": {"this_property": ["Our DFT code, r²SCAN single point with Bader charges (16 atoms, 378 k-points): 26 s on 16 vCPUs (Intel Xeon)."]}}